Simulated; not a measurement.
{"formula": "CoAl2", "space_group": "I4/mmm", "property": "electric field gradients and quadrupole couplings", "method": {"name": "r²SCAN", "program": "dft", "known_error": "In our tests on 74 crystals, none a known magnet or with a U, 83 quadrupole couplings lay typically 10% from the measured ones, but small ones can be far off, and in four salts with nearly degenerate d orbitals Fe's Mössbauer splittings were mostly 1.6 to 3 times too large."}, "notes": ["The gradients are for atoms at rest. Vzz is the tensor's principal value of largest size. A coupling is the size of eQVzz/h, for the isotope's tabulated quadrupole moment Q (Stone, IAEA, INDC(NDS)-0833, 2021).", "The gradients are those of the magnetic state, whose order, uneven filling of the orbitals or slight distortion can give a site a gradient or an asymmetry that the structure's symmetry forbids. Where it makes a site's atoms differ, the largest is given. An NQR line leaves out the hyperfine field of that order, which would split it.", "The remaining notes are on the crystal's structure and ground state.", "r²SCAN puts the magnetic metals Cr, Fe and Co too low in energy beside many of their compounds, so one that has been made can seem unstable, most of all where that element is among its competing phases.", "r²SCAN can give a metal moments that are too large, or that the real one lacks, and can choose the wrong order."], "caution": "Some of these results are doubtful; see the notes after them.", "values": {"sites": {"Co": {"Vzz_1e21_V_per_m2": -3.42, "asymmetry": 0.0, "isotope": "59Co", "quadrupole_coupling_size_MHz": 34.7, "highest_NQR_line_MHz": 7.44}, "Al": {"Vzz_1e21_V_per_m2": -0.77, "asymmetry": 0.0, "Vzz_axis": "along c (towards a neighbouring Al)", "isotope": "27Al", "quadrupole_coupling_size_MHz": 2.72, "highest_NQR_line_MHz": 0.817}}}, "structure": {"cell": {"a": 3.032, "c": 8.355}, "sites": [["Co", "2a", 0, 0, 0], ["Al", "4e", 0, 0, 0.3455]], "relaxed_in": "r²SCAN", "starting_structure": "a calculated one from the Alexandria database"}, "ground_state": {"method": "r²SCAN", "program": "dft", "energy_above_hull_meV_per_atom": 49, "magnetic_order": "ferromagnetic"}, "notes_on_the_results": {"notes": ["By Löwdin's projections, Al's p orbital along the axis of Vzz holds 0.82 electrons, and the two across it 0.76 each on average. These counts move charge from anions to cations, so they compare only between sites with like neighbours, and to about 0.03 electron. In our tests an imbalance of under 0.2 electron followed the gradient poorly.", "At Co, a coarser mesh of k-points may change the gradient by up to a quarter, or by 0.04 × 10²¹ V/m² where it is small."]}, "run_times": {"this_property": ["r²SCAN single point with electric field gradients, 2 runs (3 atoms, spin-polarised): 16 s (10,800 k-points) and 22 s (26,244 k-points) on 16 vCPUs (AMD EPYC).", "r²SCAN single point (3 atoms, 6,400 k-points, spin-polarised): 46 s on 4 vCPUs (AMD EPYC).", "Together these used 13 vCPU-minutes."]}}